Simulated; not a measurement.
{"formula": "CuRhSnS4", "space_group": "Imma", "property": "orbital make-up of the electronic states", "method": {"name": "r²SCAN, with Löwdin's projections of the states", "program": "our DFT code", "known_error": "In our tests on 61 crystals, our DFT code and VASP agreed within 0.05 eV on a centre and 1 point on a share nine times in ten, but another choice of orbitals often changes a share by 10 to 60% of itself, and typically moves a centre by 0.1 eV, or by 0.3 for an early metal's d and 0.7 for a metal's p."}, "notes": ["Our DFT code projects the states on free atoms' orbitals, made orthogonal by Löwdin's method, and our own script averages over energy, so counts and shares are approximate.", "A shell's centre is the mean energy of the middle 80% of its filled states, over all its element's atoms, and its marks are the means around their 10% and 90% points. Its count includes its share of the bonds, so a formally empty shell has one too.", "Energies are from the valence-band top, and states are counted down to −12 eV, or −17 for Sn 5s, Sn 5p and S 3p. A shell may have gaps between its marks, so its centre is a mean and needn't be a level. Weight in a distant band can pull a mark far out, and the centre too.", "The shares of the highest filled and the lowest empty state are means over any states that are degenerate with them. Those within 0.3 eV can differ, since a flatter band nearby can outweigh that state.", "The rest of the states lies in shells that aren't named, such as most elements' outer s, or in no orbital, as between the atoms. Most metals' empty p shells aren't projected on, so their neighbours' counts and shares take in part of that weight.", "These states are calculated without spin–orbit coupling, which would split Sn 5p.", "The remaining notes are on the crystal's structure and ground state.", "r²SCAN puts Cu's and Ag's filled d levels too high, so such a compound's gap is typically 0.6 to 1.1 eV too narrow, and can close."], "values": {"filled_shells": {"Cu 3d": {"electrons_per_atom": 9.7, "centre_eV": -1.75, "lower_mark_eV": -3.5, "upper_mark_eV": -0.6}, "Rh 4d": {"electrons_per_atom": 7.8, "centre_eV": -2.72, "lower_mark_eV": -5.2, "upper_mark_eV": -0.9}, "Sn 5s": {"electrons_per_atom": 1.2, "centre_eV": -8.09, "lower_mark_eV": -14.5, "upper_mark_eV": -2.6}, "Sn 5p": {"electrons_per_atom": 1.9, "centre_eV": null, "lower_mark_eV": null, "upper_mark_eV": -1.9}, "S 3p": {"electrons_per_atom": 4.6, "centre_eV": -3.61, "lower_mark_eV": -6.1, "upper_mark_eV": -0.8}}, "shares_within_0.3_eV_of_the_valence_band_top_percent": {"S 3p": 50, "Cu 3d": 34, "Rh 4d": 12, "Sn 5p": 1, "the rest": 3}, "shares_within_0.3_eV_of_the_conduction_band_bottom_percent": {"Rh 4d": 42, "S 3p": 32, "Cu 3d": 4, "Sn 5s": 3, "Sn 5p": 2, "the rest": 17}, "shares_of_the_highest_filled_state_percent": {"S 3p": 51, "Cu 3d": 31, "Rh 4d": 15, "the rest": 3}, "shares_of_the_lowest_empty_state_percent": {"Rh 4d": 48, "S 3p": 28, "Cu 3d": 4, "Sn 5p": 2, "the rest": 19}}, "structure": {"cell": {"a": 7.175, "b": 7.209, "c": 10.108}, "sites": [["Cu", "4e", 0, 0.25, 0.6304], ["Rh", "4c", 0.25, 0.25, 0.25], ["Sn", "4a", 0, 0, 0], ["S", "8h", 0, 0.0265, 0.2498], ["S", "8i", 0.2487, 0.25, 0.4864]], "relaxed_in": "r²SCAN", "starting_structure": "a calculated one from the Alexandria database"}, "ground_state": {"method": "r²SCAN", "program": "our DFT code", "energy_above_hull_meV_per_atom": 0, "magnetic_order": "none"}, "notes_on_the_results": {"notes": ["Part of Sn 5p lies far down, among the s bands, which pull its lower mark down to −13.8 eV, and can pull its centre too, which comes out at −6.95 eV, so neither is given as a value."]}, "run_times": {"this_property": ["Our DFT code, r²SCAN single point with density of states (14 atoms, 6×6×6 k-mesh, 11×11×11 k-mesh for the density of states): 32 s on 16 vCPUs (AMD EPYC)."]}}